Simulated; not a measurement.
{"formula": "Ba5Au4In", "space_group": "P4/mmm", "property": "orbital make-up of the electronic states", "method": {"name": "r²SCAN, with Löwdin's projections of the states", "program": "our DFT code", "known_error": "In our tests on 61 crystals, our DFT code and VASP agreed within 0.05 eV on a centre and 1 point on a share nine times in ten, but another choice of orbitals often changes a share by 10 to 60% of itself, and typically moves a centre by 0.1 eV, or by 0.3 for an early metal's d and 0.7 for a metal's p."}, "notes": ["Our DFT code projects the states on free atoms' orbitals, made orthogonal by Löwdin's method, and our own script averages over energy, so counts and shares are approximate.", "A shell's centre is the mean energy of the middle 80% of its filled states, over all its element's atoms, and its marks are the means around their 10% and 90% points. Its count includes its share of the bonds, so a formally empty shell has one too.", "Energies are from the Fermi level, and states are counted down to −12 eV, or −17 for Ba 5p, In 5s and In 5p. A shell may have gaps between its marks, so its centre is a mean and needn't be a level. Weight in a distant band can pull a mark far out, and the centre too.", "Densities of states are of both spins, and are converged to about 5%, except beside narrow peaks and in dips. Those at the Fermi level are averaged over about 0.1 eV, so beside a steep edge they take in its tail.", "The rest of the states lies in shells that aren't named, such as most elements' outer s, or in no orbital, as between the atoms. Most metals' empty p shells aren't projected on, so their neighbours' counts and shares take in part of that weight.", "The empty d shell of Ba is projected on for the shares, and not for the counts.", "The d shell of Ba is wide enough to take in part of the neighbours' states, so its weight at the Fermi level can be too high.", "These states are calculated without spin–orbit coupling, which would split Au 5d, Ba 5p and In 5p."], "structure": {"cell": {"a": 4.007, "c": 20.57}, "sites": [["Ba", "1a", 0, 0, 0], ["Ba", "2g", 0, 0, 0.1928], ["Ba", "2g", 0, 0, 0.3865], ["Au", "2h", 0.5, 0.5, 0.0962], ["Au", "2h", 0.5, 0.5, 0.289], ["In", "1d", 0.5, 0.5, 0.5]], "relaxed_in": "r²SCAN", "starting_structure": "a calculated one from the Alexandria database"}, "values": {"filled_shells": {"Ba 5p": {"electrons_per_atom": 6.0, "centre_eV": -14.27, "lower_mark_eV": -14.7, "upper_mark_eV": -13.9}, "Au 5d": {"electrons_per_atom": 9.9, "centre_eV": -4.53, "lower_mark_eV": -4.8, "upper_mark_eV": -4.2}, "In 5s": {"electrons_per_atom": 1.7, "centre_eV": -4.94, "lower_mark_eV": -5.8, "upper_mark_eV": -3.2}, "In 5p": {"electrons_per_atom": 2.8, "centre_eV": -0.93, "lower_mark_eV": -5.0, "upper_mark_eV": -0.2}}, "states_at_the_fermi_level_per_eV_per_atom": 0.79, "mean_states_per_eV_per_atom_in_ranges_from_the_fermi_level": {"−1.5 to 0 eV": 0.45, "−0.3 to 0 eV": 0.69, "0 to 0.3 eV": 0.83, "0 to 1.5 eV": 0.84}, "shares_at_the_fermi_level_percent": {"Ba 5d": 58, "In 5p": 13, "Au 5d": 3, "In 5s": 1, "the rest": 26}, "states_at_the_fermi_level_per_eV_per_atom_of_its_element": {"Ba 5d": 0.91, "Au 5d": 0.051, "In 5s": 0.05, "In 5p": 1.02}}, "ground_state": {"method": "r²SCAN", "program": "our DFT code", "energy_above_hull_meV_per_atom": 36, "magnetic_order": "none"}, "notes_on_the_results": {"notes": ["Within 1.5 eV of the Fermi level the density of states, per eV and atom and averaged over about 0.1 eV, is highest (1.39) at +1.40 eV. Within 1.5 eV of the Fermi level it is lowest (0.099) at the lower end of that range."]}, "run_times": {"this_property": ["Our DFT code, r²SCAN single point with density of states, 2 runs (10 atoms, 243 k-points, 1,024-point k-mesh for the density of states): 18 to 19 s each on 16 vCPUs (AMD EPYC).", "Of these, the runs added for the analysis of the shells (methods run: r²SCAN) used 5.1 vCPU-minutes.", "Of these, the runs added for the analysis of the Fermi level (methods run: r²SCAN) used 4.8 vCPU-minutes.", "A calculation may also rest on runs that weren't added for it."]}}